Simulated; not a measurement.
{"formula": "PmN", "space_group": "Fm-3m", "property": "Bader charges", "method": {"name": "r²SCAN, with Bader's analysis of the density", "program": "our DFT code", "known_error": "In our tests on ten compounds of lanthanides with 4f in the core, our DFT code's charge on the lanthanide was 0.03 to 0.08 e higher than VASP's, and no other element's differed by more."}, "notes": ["A Bader charge is not an oxidation state: in a salt it's usually smaller, and in an alloy it also counts how the atoms share the space.", "Our own script averages the atoms' charges, and gives any maximum of the density on a bond between two like atoms of a non-metal or metalloid to those atoms.", "The remaining notes are on the crystal's structure and ground state.", "Pm is calculated as trivalent, with its 4f electrons held in the core, so their moment and levels are left out. Its PAW file is pslibrary's, regenerated with an added f projector that was set by agreement with VASP."], "caution": "The crystal's structure or ground state is in some doubt; see the notes after the results.", "values": {"mean_charges_e": {"Pm": 1.85, "N": -1.85}, "mean_basin_volumes_Å3": {"Pm": 16.9, "N": 16.3}}, "structure": {"cell": {"a": 5.103}, "sites": [["Pm", "4a", 0, 0, 0], ["N", "4b", 0.5, 0.5, 0.5]], "relaxed_in": "r²SCAN", "starting_structure": "a calculated one from the Materials Project"}, "ground_state": {"method": "r²SCAN", "program": "our DFT code", "energy_above_hull_meV_per_atom": 0, "magnetic_order_without_4f_moments": "none"}, "notes_on_the_results": {"notes": ["The remaining notes are on the crystal's structure and ground state.", "In r²SCAN, a gap as narrow as this crystal's is often half the real one, or less."]}, "run_times": {"this_property": ["Our DFT code, r²SCAN single point with Bader charges (2 atoms, 10×10×10 k-mesh): 4 s on 4 vCPUs (Intel Xeon)."]}}